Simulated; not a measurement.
{"case": "Ga in place of Si at the interface of ZrSi₂(010) on Si(001)", "method": "The results below are calculated by density functional theory, and not measured. Each follows the name of its functional. The learned potential PET-MAD relaxed 230 starting structures. From its lowest and displacements of the best, r²SCAN in our DFT code (PAW, 500 eV, Gaussian smearing of 0.1 eV) relaxed 17 to 0.02 eV/Å on a shifted 3×3 k-mesh, and gave the listed sites' values on 6×6. The slab has a dipole correction. Its two ends are held, at the distance that PET-MAD's relaxation or else the clean cell gave, unless r²SCAN's stress across it was over 0.3 GPa and so reset that. HSE06, also in our DFT code, ran on the whole cell at r²SCAN's structures. Its value is its difference from r²SCAN on 4×4, added to r²SCAN's. Taking that on 3×3 instead moves the energies and shifts that are given by up to 0.04 eV. Band edges are the bulk crystal's in the same functional, placed in the cell by the potential at its atoms. For the lower density, only each region's lowest site, and any undistorted rival of a distorted one, were relaxed again by r²SCAN in a wider cell, with spin where they had it and values on 2×2. The meshes leave a change of under about 0.03 eV between the densities unresolved. A site has spin only where a moment is given. Nothing has spin–orbit coupling.", "check_against_measurements": "This method failed its check against measurements: r²SCAN missed 14 segregation and partition energies at silicides and germanides by 0.46 eV (root mean square), against 0.28 eV for guessing zero, though nearly all of those rest on one study each and about half weren't at equilibrium. Its shifts at the lowest site missed 22 measured changes in the effective barrier, mostly at unknown densities of dopant, by 0.26 eV, against 0.29 eV for guessing no change, and had the right sign for only 11 of the 15 that were 0.1 eV or more. No measurement tested the segregation energy from the semiconductor's interior, which site is lowest, the barriers themselves, or any value in HSE06 or at the lower density.", "numerical_checks": "In 24 cases at contacts, r²SCAN single points in VASP came within 0.08 eV of our DFT code's for one segregation energy each and any shift, and a finer k-mesh moved those by up to 0.04 eV. A longer search found no lower site for that energy but for a form of Se in Si that only a dense sheet can take. A slab thinner by a fifth moved four dopants' energies at one contact by up to 0.07 eV from the semiconductor's interior and 0.13 eV from the metal's.", "limits": "This is one ordered interface at 0 K, with one dopant atom in each cell. It has no steps, dislocations, vacancies, clusters or second phases, which can dominate a real sample, and nothing tests whether so much of the dopant would dissolve.", "interface": "Calculated figures here are r²SCAN's, unless another method is named. ZrSi₂ (C49, space group Cmcm, with a = 3.69, b = 14.86 and c = 3.67 Å before straining) is laid with its (010) face on Si(001), and its [1 0 0] direction along the semiconductor's [1 1 0]. The semiconductor has r²SCAN's own lattice, and the contact is strained to fit it, by +4.4% along that direction and +5.0% across it. That leaves it under a mean tension of 7.8 GPa, which a relaxed film lacks. That stress lowers a dopant's energy inside the contact by about 0.24 eV for each 5 Å³ that it adds, and does the opposite for one that shrinks the crystal. This orientation was picked because it fits a small cell, and needn't be the one in which a real film grows. The Si ends in a plane of 4 Si, with 2 bonds between those atoms. The next plane has 4 Zr, and the one over it 4 Si. The bonds from the semiconductor to the contact, up to 1.2 times the sum of the covalent radii, are 12 Si–Zr of 2.77 to 3.00 Å. The slab has 30 Å of the semiconductor under 15 Å of the contact. The contact's far face is held on the strained crystal's sites, and is bare. Hydrogen closes every bond of the semiconductor's far face. The learned potential PET-MAD searched over where each crystal ends and how the two lie, with single atoms of Zr and Si added or removed, and r²SCAN relaxed 10 of its lowest structures. The lowest of those was taken. Short anneals with that potential then found no lower arrangement of the same atoms. The search may have missed a lower structure, and kept only abrupt ones, so any mixing or further reaction of the two crystals is left out. The structure wasn't compared with a measured one.", "definitions": "The segregation energy is that of the cell with Ga on the lowest site found at the interface, less that with it on the lowest found in one side's interior, both in place of Si. It is negative where the dopant prefers the interface, which reaches from about 3.8 Å under the boundary to 4.7 Å over it. The boundary is the height at which Si, below, meets ZrSi₂. The energies in sites count from that lowest site at the interface. Every cell is neutral and has one dopant, so in an interior too the dopants form a sheet. Its carriers can pass to the other side, 1 to 2 nm away, so that reference isn't a bulk crystal's at a set Fermi level. The shift is the doped cell's barrier for electrons less the clean cell's, from the electrostatic potential at the deep atoms of each side, so that it includes any band bending in the first 1 to 2 nm. The barrier for holes changes by as much the other way. A barrier lies between the Fermi level and a band edge of bulk Si, and is negative where the Fermi level is in that band. Ga was also tried in place of Zr or as an interstitial, with DFT only where the potential put that near the lowest. Sites that replace different atoms are compared at the chemical potentials that the crystals Si and ZrSi₂ set.", "warnings": ["In r²SCAN the fit leaves ZrSi₂ under a mean tension of 7.8 GPa, which can move a misfitting dopant's energy there by tenths of an eV from a relaxed film's.", "Some of these results are doubtful; see the notes after them."], "dopant_density_in_1e14_per_cm2": 1.69, "segregation_energy_eV": {"from the interior of Si": {"r2SCAN": -0.84, "HSE06": -1.1}, "from the interior of ZrSi₂": {"r2SCAN": 0.14, "HSE06": 0.14}}, "electron_barrier_shift_eV": {"r2SCAN": 0.04, "HSE06": 0.04}, "lowest_site_at_the_interface": {"relaxed_in": "r2SCAN", "place": "the second atomic layer of ZrSi₂", "sort": "in place of Si", "height_over_the_boundary_A": 1.1, "neighbours": "2 Si at 2.59 Å and 6 Zr at 2.79 to 3.26 Å", "replaces_atom": 94}, "partition_energy_eV": {"inside ZrSi₂ less inside Si": {"r2SCAN": -0.99, "HSE06": -1.24}}, "barriers_eV": {"r2SCAN": {"clean": {"for electrons": 0.24, "for holes": 0.54}, "doped": {"for electrons": 0.28, "for holes": 0.5}}, "HSE06": {"clean": {"for electrons": 0.38, "for holes": 0.77}, "doped": {"for electrons": 0.42, "for holes": 0.73}}}, "at_a_lower_density_in_r2SCAN": {"dopant_density_in_1e14_per_cm2": 0.42, "segregation_energy_eV": {"from the interior of Si": -0.69, "from the interior of ZrSi₂": 0.13}, "electron_barrier_shift_eV": 0.01, "neighbours_at_the_interface": "2 Si at 2.59 Å and 6 Zr at 2.79 to 3.25 Å"}, "sites": [{"relaxed_in": "r2SCAN", "place": "the interior of Si", "sort": "in place of Si", "height_over_the_boundary_A": -15.8, "neighbours": "4 Si at 2.38 Å", "replaces_atom": 44, "counts_as_the_interface": false, "energy_eV": {"r2SCAN": 0.84, "HSE06": 1.1}, "raises_the_upper_ends_levels_against_the_lowers_by_eV": {"r2SCAN": -0.55}}, {"relaxed_in": "r2SCAN", "place": "the seventh atomic layer of Si", "sort": "in place of Si", "height_over_the_boundary_A": -9.0, "neighbours": "4 Si at 2.37 to 2.38 Å", "replaces_atom": 49, "counts_as_the_interface": false, "energy_eV": {"r2SCAN": 0.73}, "raises_the_upper_ends_levels_against_the_lowers_by_eV": {"r2SCAN": -0.53}}, {"relaxed_in": "r2SCAN", "place": "the third atomic layer of Si", "sort": "in place of Si", "height_over_the_boundary_A": -3.6, "neighbours": "4 Si at 2.35 to 2.39 Å", "replaces_atom": 86, "counts_as_the_interface": true, "energy_eV": {"r2SCAN": 0.32, "HSE06": 0.42}, "electron_barrier_shift_eV": {"r2SCAN": 0.41, "HSE06": 0.52}}, {"relaxed_in": "r2SCAN", "place": "the second atomic layer of Si", "sort": "in place of Si", "height_over_the_boundary_A": -2.2, "neighbours": "4 Si at 2.37 to 2.40 Å and 1 Zr at 3.03 Å", "replaces_atom": 87, "counts_as_the_interface": true, "energy_eV": {"r2SCAN": 0.11}, "electron_barrier_shift_eV": {"r2SCAN": 0.27}}, {"relaxed_in": "r2SCAN", "place": "the first atomic layer of Si", "sort": "in place of Si", "height_over_the_boundary_A": -1.1, "neighbours": "4 Si at 2.39 to 2.67 Å and 2 Zr at 2.82 Å", "replaces_atom": 88, "counts_as_the_interface": true, "energy_eV": {"r2SCAN": 0.15}, "electron_barrier_shift_eV": {"r2SCAN": 0.15}}, {"relaxed_in": "r2SCAN", "place": "the second atomic layer of ZrSi₂", "sort": "in place of Si", "height_over_the_boundary_A": 1.1, "neighbours": "2 Si at 2.59 Å and 6 Zr at 2.79 to 3.26 Å", "replaces_atom": 94, "counts_as_the_interface": true, "energy_eV": {"r2SCAN": 0.0, "HSE06": 0.0}, "electron_barrier_shift_eV": {"r2SCAN": 0.04, "HSE06": 0.04}}, {"relaxed_in": "r2SCAN", "place": "the second atomic layer of ZrSi₂", "sort": "in place of Si", "height_over_the_boundary_A": 1.3, "neighbours": "4 Si at 2.47 to 2.67 Å and 6 Zr at 2.83 to 3.05 Å", "replaces_atom": 104, "counts_as_the_interface": true, "energy_eV": {"r2SCAN": 0.04}, "electron_barrier_shift_eV": {"r2SCAN": 0.06}}, {"relaxed_in": "r2SCAN", "place": "the third atomic layer of ZrSi₂", "sort": "in place of Si", "height_over_the_boundary_A": 3.0, "neighbours": "2 Si at 2.51 to 2.57 Å and 6 Zr at 2.83 to 2.98 Å", "replaces_atom": 96, "counts_as_the_interface": true, "energy_eV": {"r2SCAN": 0.01, "HSE06": 0.03}, "electron_barrier_shift_eV": {"r2SCAN": 0.05, "HSE06": 0.04}}, {"relaxed_in": "r2SCAN", "place": "the interior of ZrSi₂", "sort": "in place of Si", "height_over_the_boundary_A": 5.7, "neighbours": "4 Si at 2.74 to 2.75 Å and 4 Zr at 2.89 to 2.90 Å", "replaces_atom": 97, "counts_as_the_interface": false, "energy_eV": {"r2SCAN": -0.09}}, {"relaxed_in": "r2SCAN", "place": "the interior of ZrSi₂", "sort": "in place of Si", "height_over_the_boundary_A": 10.3, "neighbours": "2 Si at 2.52 Å and 6 Zr at 2.83 to 3.10 Å", "replaces_atom": 130, "counts_as_the_interface": false, "energy_eV": {"r2SCAN": -0.14, "HSE06": -0.14}}], "change_in_an_electrons_potential_energy": {"about": "In r²SCAN, with the dopant on that lowest site: the median over the other atoms in slices of 4 Å, against the deep atoms of Si.", "height_over_the_boundary_A": [-29, -26, -23, -19, -14, -10, -6, -2, 2, 6, 10, 14], "eV": [0.0, 0.0, 0.0, 0.0, 0.0, 0.0, 0.0, 0.01, -0.01, -0.02, -0.04, -0.04]}, "structures": {"about": "Cartesian positions in Å, both relaxed in r²SCAN. The doped one has the lowest site at the interface, and began from PET-MAD's relaxed structure. Atoms count from 1.", "cell": [[7.6993, 0.0, 0.0], [0.0, 7.6993, 0.0], [0.0, 0.0, 60.8054]], "boundary_z": 38.57, "held_atoms": [1, 2, 9, 10, 17, 18, 25, 26, 33, 34, 35, 36, 37, 38, 39, 40, 128, 129, 136, 137, 144, 145, 152, 153], "clean": ["Si 1.608 5.773 7.873", "Si 1.956 7.698 9.158", "Si 3.877 3.849 10.517", "Si 3.840 5.773 11.877", "Si 5.765 1.923 13.238", "Si 5.768 3.848 14.598", "Si 7.693 7.697 15.959", "Si 7.693 1.923 17.320", "Si 1.609 1.923 7.872", "Si 1.956 3.848 9.158", "Si 3.877 7.698 10.517", "Si 3.840 1.924 11.877", "Si 5.765 5.773 13.238", "Si 5.768 7.697 14.598", "Si 7.693 3.848 15.959", "Si 7.693 5.772 17.321", "Si 5.459 5.773 7.872", "Si 5.806 7.698 9.158", "Si 0.027 3.849 10.517", "Si 7.690 5.773 11.877", "Si 1.916 1.923 13.238", "Si 1.918 3.848 14.598", "Si 3.843 7.697 15.959", "Si 3.843 1.923 17.321", "Si 5.458 1.924 7.873", "Si 5.806 3.848 9.158", "Si 0.027 7.698 10.517", "Si 7.690 1.924 11.877", "Si 1.916 5.773 13.238", "Si 1.918 7.697 14.598", "Si 3.843 3.847 15.959", "Si 3.843 5.772 17.320", "H 0.135 5.773 7.671", "H 2.174 5.774 6.500", "H 2.177 1.924 6.500", "H 0.136 1.924 7.668", "H 6.028 5.773 6.500", "H 3.986 5.773 7.667", "H 3.985 1.924 7.669", "H 6.026 1.924 6.500", "Si 1.919 5.772 18.682", "Si 1.919 7.697 20.043", "Si 3.844 3.847 21.404", "Si 3.844 5.772 22.765", "Si 5.770 1.922 24.127", "Si 5.769 3.847 25.488", "Si 7.693 7.694 26.850", "Si 7.693 1.922 28.205", "Si 1.926 5.772 29.571", "Si 1.919 7.696 30.932", "Si 3.844 3.822 32.292", "Si 1.918 1.923 18.682", "Si 1.919 3.847 20.043", "Si 3.844 7.697 21.404", "Si 3.844 1.923 22.767", "Si 5.768 5.772 24.127", "Si 5.769 7.697 25.488", "Si 7.693 3.850 26.849", "Si 7.693 5.772 28.217", "Si 1.912 1.922 29.572", "Si 1.919 3.847 30.932", "Si 3.844 0.021 32.293", "Si 5.768 5.772 18.682", "Si 5.768 7.697 20.043", "Si 7.693 3.848 21.404", "Si 7.693 5.772 22.767", "Si 1.918 1.922 24.127", "Si 1.919 3.847 25.488", "Si 3.844 7.700 26.849", "Si 3.844 1.922 28.217", "Si 5.762 5.772 29.572", "Si 5.769 7.696 30.932", "Si 7.694 3.871 32.293", "Si 5.768 1.923 18.682", "Si 5.768 3.848 20.043", "Si 7.693 7.697 21.404", "Si 7.693 1.923 22.765", "Si 1.920 5.772 24.127", "Si 1.919 7.697 25.488", "Si 3.844 3.844 26.850", "Si 3.844 5.772 28.205", "Si 5.776 1.922 29.571", "Si 5.769 3.847 30.932", "Si 7.694 7.672 32.292", "Si 3.846 5.771 33.603", "Si 5.832 1.922 35.013", "Si 5.769 3.846 36.374", "Si 7.694 6.934 37.531", "Si 3.845 1.922 33.701", "Si 5.709 5.771 35.013", "Si 5.768 7.696 36.374", "Si 7.694 4.610 37.532", "Zr 1.920 3.845 39.361", "Si 7.693 1.921 39.808", "Zr 7.693 7.694 42.232", "Si 1.890 1.920 41.453", "Si 7.692 1.920 44.322", "Si 1.919 7.695 44.311", "Zr 1.919 7.695 39.361", "Zr 7.693 3.845 42.232", "Si 1.948 5.770 41.453", "Si 7.692 5.770 44.314", "Si 1.918 3.845 44.311", "Si 7.694 5.770 39.954", "Si 7.695 1.922 33.603", "Si 1.982 5.771 35.013", "Si 1.919 7.696 36.374", "Si 3.844 3.084 37.531", "Si 7.695 5.771 33.701", "Si 1.859 1.922 35.013", "Si 1.919 3.847 36.374", "Si 3.844 0.760 37.532", "Zr 5.769 7.695 39.361", "Si 3.844 5.770 39.808", "Zr 3.843 3.845 42.232", "Si 5.739 5.770 41.453", "Si 3.843 5.770 44.322", "Si 5.768 3.846 44.311", "Zr 5.769 3.845 39.361", "Zr 3.843 7.695 42.232", "Si 5.797 1.920 41.453", "Si 3.843 1.920 44.314", "Si 5.768 7.695 44.311", "Si 3.844 1.920 39.954", "Zr 5.767 1.920 46.422", "Si 3.842 7.695 47.153", "Zr 3.842 5.769 49.407", "Zr 5.765 7.694 53.574", "Si 3.841 5.769 54.305", "Si 5.767 7.694 48.698", "Si 3.841 7.695 51.519", "Si 5.766 5.769 51.524", "Zr 5.768 5.770 46.422", "Si 3.842 3.845 47.153", "Zr 3.842 1.920 49.408", "Zr 5.765 3.844 53.574", "Si 3.841 1.919 54.305", "Si 5.767 3.844 48.699", "Si 3.841 3.843 51.519", "Si 5.768 1.919 51.524", "Zr 1.918 1.920 46.422", "Si 7.692 7.694 47.153", "Zr 7.692 5.769 49.408", "Zr 1.916 7.694 53.574", "Si 7.690 5.769 54.305", "Si 1.917 7.694 48.699", "Si 7.690 7.693 51.519", "Si 1.918 5.769 51.524", "Zr 1.917 5.770 46.422", "Si 7.692 3.845 47.153", "Zr 7.692 1.920 49.407", "Zr 1.916 3.844 53.574", "Si 7.690 1.919 54.305", "Si 1.917 3.844 48.698", "Si 7.690 3.845 51.519", "Si 1.916 1.919 51.524"], "doped": ["Si 1.608 5.773 7.838", "Si 1.956 7.698 9.123", "Si 3.877 3.848 10.482", "Si 3.839 5.773 11.842", "Si 5.764 1.923 13.203", "Si 5.766 3.847 14.564", "Si 7.691 7.696 15.925", "Si 7.691 1.922 17.286", "Si 1.609 1.923 7.838", "Si 1.956 3.848 9.123", "Si 3.877 7.698 10.482", "Si 3.839 1.923 11.842", "Si 5.764 5.772 13.203", "Si 5.766 7.697 14.564", "Si 7.691 3.847 15.925", "Si 7.691 5.772 17.286", "Si 5.459 5.773 7.837", "Si 5.806 7.698 9.123", "Si 0.027 3.848 10.482", "Si 7.689 5.773 11.842", "Si 1.915 1.923 13.203", "Si 1.917 3.847 14.564", "Si 3.841 7.697 15.925", "Si 3.841 1.922 17.286", "Si 5.458 1.924 7.838", "Si 5.806 3.848 9.123", "Si 0.027 7.698 10.482", "Si 7.689 1.923 11.842", "Si 1.915 5.772 13.203", "Si 1.917 7.697 14.564", "Si 3.841 3.847 15.925", "Si 3.841 5.772 17.286", "H 0.135 5.773 7.636", "H 2.174 5.774 6.465", "H 2.177 1.924 6.465", "H 0.136 1.924 7.634", "H 6.028 5.773 6.465", "H 3.986 5.773 7.632", "H 3.985 1.924 7.634", "H 6.026 1.924 6.466", "Si 1.917 5.771 18.647", "Si 1.917 7.696 20.009", "Si 3.842 3.845 21.370", "Si 3.842 5.770 22.730", "Si 5.768 1.920 24.093", "Si 5.768 3.845 25.454", "Si 7.693 7.691 26.815", "Si 7.694 1.919 28.170", "Si 1.926 5.769 29.538", "Si 1.920 7.694 30.898", "Si 3.844 3.820 32.259", "Si 1.916 1.921 18.647", "Si 1.917 3.846 20.009", "Si 3.842 7.696 21.370", "Si 3.842 1.921 22.732", "Si 5.766 5.770 24.092", "Si 5.768 7.694 25.454", "Si 7.693 3.847 26.815", "Si 7.694 5.769 28.183", "Si 1.913 1.919 29.536", "Si 1.919 3.843 30.898", "Si 3.844 0.020 32.259", "Si 5.766 5.771 18.647", "Si 5.766 7.696 20.009", "Si 7.691 3.846 21.370", "Si 7.692 5.770 22.732", "Si 1.917 1.920 24.093", "Si 1.919 3.845 25.454", "Si 3.843 7.696 26.815", "Si 3.844 1.919 28.181", "Si 5.762 5.769 29.538", "Si 5.768 7.695 30.898", "Si 7.693 3.867 32.257", "Si 5.766 1.921 18.647", "Si 5.766 3.846 20.008", "Si 7.691 7.695 21.370", "Si 7.692 1.921 22.730", "Si 1.919 5.770 24.092", "Si 1.918 7.694 25.454", "Si 3.844 3.842 26.815", "Si 3.844 5.769 28.171", "Si 5.775 1.920 29.536", "Si 5.768 3.844 30.898", "Si 7.694 7.672 32.257", "Si 3.843 5.769 33.569", "Si 5.828 1.919 34.983", "Si 5.770 3.849 36.339", "Si 7.692 6.930 37.501", "Si 3.843 1.920 33.669", "Si 5.710 5.770 34.974", "Si 5.770 7.690 36.341", "Si 7.691 4.611 37.501", "Zr 1.949 3.884 39.326", "Ga 7.691 1.922 39.615", "Zr 7.689 7.677 42.229", "Si 1.879 1.921 41.391", "Si 7.689 1.921 44.307", "Si 1.913 7.697 44.303", "Zr 1.948 7.658 39.327", "Zr 7.689 3.865 42.229", "Si 1.941 5.770 41.467", "Si 7.689 5.770 44.309", "Si 1.913 3.845 44.303", "Si 7.692 5.771 39.945", "Si 7.693 1.920 33.572", "Si 1.977 5.771 34.976", "Si 1.914 7.692 36.341", "Si 3.842 3.084 37.493", "Si 7.694 5.770 33.662", "Si 1.858 1.921 34.982", "Si 1.913 3.850 36.340", "Si 3.843 0.761 37.494", "Zr 5.736 7.657 39.327", "Si 3.841 5.772 39.859", "Zr 3.840 3.845 42.227", "Si 5.740 5.771 41.467", "Si 3.839 5.771 44.314", "Si 5.767 3.846 44.302", "Zr 5.737 3.886 39.326", "Zr 3.840 7.697 42.227", "Si 5.803 1.922 41.388", "Si 3.840 1.921 44.306", "Si 5.766 7.697 44.303", "Si 3.841 1.921 39.938", "Zr 5.766 1.921 46.417", "Si 3.840 7.696 47.148", "Zr 3.841 5.770 49.406", "Zr 5.765 7.694 53.574", "Si 3.841 5.769 54.305", "Si 5.765 7.695 48.695", "Si 3.840 7.696 51.518", "Si 5.765 5.769 51.522", "Zr 5.765 5.771 46.419", "Si 3.840 3.845 47.147", "Zr 3.841 1.920 49.407", "Zr 5.765 3.844 53.574", "Si 3.841 1.919 54.305", "Si 5.765 3.844 48.695", "Si 3.840 3.842 51.518", "Si 5.766 1.920 51.523", "Zr 1.915 1.921 46.416", "Si 7.690 7.695 47.149", "Zr 7.690 5.770 49.406", "Zr 1.916 7.694 53.574", "Si 7.690 5.769 54.305", "Si 1.916 7.695 48.695", "Si 7.689 7.693 51.518", "Si 1.917 5.769 51.522", "Zr 1.915 5.771 46.418", "Si 7.690 3.846 47.149", "Zr 7.690 1.920 49.407", "Zr 1.916 3.844 53.574", "Si 7.690 1.919 54.305", "Si 1.916 3.844 48.694", "Si 7.689 3.845 51.518", "Si 1.916 1.920 51.523"]}, "notes_on_the_results": {"warnings": ["In r²SCAN a site about halfway to the interior of Si differs from the like site there by −0.11 eV, so that reference depends on its depth or its neighbours.", "In r²SCAN the segregation energy from Si changes by +0.15 eV at the lower density, so the main value isn't a lone dopant's.", "In r²SCAN Ga lies lower inside ZrSi₂ than on any site that was found at the interface."]}, "run_times": ["r²SCAN relaxation in our DFT code, 18 runs (156 to 157 atoms): 132 to 326 s each on 16 vCPUs (AMD EPYC).", "search of the dopant's sites with the learned potential PET-MAD (156 atoms): 460 s on 16 vCPUs (Intel Xeon).", "r²SCAN single point in our DFT code, 27 runs (2 to 156 atoms): 3 to 409 s each on 16 vCPUs (AMD EPYC).", "HSE06 single point in our DFT code, 12 runs (156 atoms): 195 to 398 s each on 32 vCPUs (AMD EPYC).", "r²SCAN relaxation in our DFT code, 4 runs (624 atoms): 639 to 1,296 s each on 60 vCPUs (Intel Xeon).", "run in our DFT code that needed a larger machine, 2 runs (624 atoms): 825 to 1,182 s each on 60 vCPUs (Intel Xeon).", "r²SCAN single point in our DFT code, 3 runs (624 atoms): 408 to 678 s each on 32 vCPUs (AMD EPYC).", "run in our DFT code that needed a larger machine (624 atoms): 626 s on 32 vCPUs (AMD EPYC).", "r²SCAN single point in our DFT code (624 atoms): 849 s on 60 vCPUs (Intel Xeon).", "r²SCAN band edges of a bulk crystal in our DFT code, 2 runs (2 atoms): 5 s each on 16 vCPUs (AMD EPYC).", "HSE06 band edges of a bulk crystal in our DFT code (2 atoms): 7 s on 16 vCPUs (AMD EPYC)."]}